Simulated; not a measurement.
{"formula": "YWN3", "space_group": "C2/c", "property": "point defect", "of": {"defect": "Y vacancy", "site": ["Y", "4e", 0, 0.7059, 0.25]}, "method": {"name": "r²SCAN supercell at one k-point, searched from several starting structures in PBEsol, corrected for its size, and set against HSE06's band edges", "program": "VASP 6.6.1, with our DFT code for the band edges and the permittivity, and pydefect 0.10.1 for the correction", "known_error": "This sort of defect wasn't checked systematically, but donors' levels deeper than 0.1 eV were 0.4 eV from measured ones on average, and anion vacancies' 0.6 eV; formation energies were 0.5 eV off for Schottky and Frenkel pairs, nearly all in halides, and a like calculation of neutral oxygen vacancies was 0.8 eV off."}, "notes": ["At a charge of −1 or above, the vacancy's holes can bond the anions around it in many ways. So further starting structures brought those anions together, or moved one towards the empty site. The most promising new structures, if any, were also relaxed in r²SCAN, and count where it finds them clearly lower. A still lower one isn't ruled out.", "N₂ is taken as no richer than at 1000 K and 1 bar, and all else is at 0 K.", "The remaining notes are on the crystal's structure and ground state.", "The gap in r²SCAN is typically 20 to 30% too narrow, by our tests."], "caution": "Some of these results are doubtful; see the notes after them.", "values": {"host_band_gap_eV": 3.38, "stable_charges": [1, -3], "further_charges_may_be_stable": true, "transition_levels": [{"charges": "+1/-3", "above_valence_band_eV": 1.3, "below_conduction_band_eV": 2.07}], "formation_energy_with_fermi_level_at_valence_band_top_eV": {"+1": 6.07, "0": 7.58, "-1": 9.15, "-3": 11.29}, "formation_energy_with_fermi_level_in_mid_gap_eV": 6.22, "growth_for_these_energies": {"favours_the_defect": "most", "chemical_potentials_from_elements_at_0_K_eV": {"Y": -2.95}, "in_equilibrium_with": ["N₂ gas at 1000 K and 1 bar", "elemental W"]}, "opposite_growth": {"chemical_potentials_from_elements_at_0_K_eV": {"Y": -2.85}, "in_equilibrium_with": ["elemental W", "solid YN from the Materials Project"], "adds_to_formation_energy_eV": 0.1}, "capture_of_a_carrier": {"charge_before": 1, "captures": "electron", "zero_phonon_line_eV": 1.86, "relaxation_energy_eV": 0.51, "mean_phonon_energy_meV": 97, "huang_rhys_factor": null, "classical_barrier_to_nonradiative_capture_eV": 0.89, "emission_peak_if_radiative_eV": 1.35, "emission_width_at_300_K_eV": 0.54}}, "structure": {"cell": {"a": 10.997, "b": 9.484, "c": 6.237, "beta": 111.24}, "sites": [["Y", "4e", 0, 0.0893, 0.25], ["Y", "4e", 0, 0.7059, 0.25], ["W", "8f", 0.2091, 0.4093, 0.2321], ["N", "8f", 0.1112, 0.1097, 0.6535], ["N", "8f", 0.133, 0.2417, 0.154], ["N", "8f", 0.143, 0.5011, 0.4436]], "relaxed_in": "r²SCAN", "starting_structure": "a calculated one from the Materials Project"}, "ground_state": {"method": "r²SCAN", "program": "our DFT code", "energy_above_hull_meV_per_atom": 14, "magnetic_order": "none"}, "notes_on_the_results": {"notes": ["Charges from +3 to −3 were calculated, in a supercell of 60 atoms whose images lie 9.5 Å apart. There, at one mean-value k-point, away from Γ, VASP relaxed 50 defect structures with PBEsol, and then, with r²SCAN, the best at each charge that the defect held. A relaxation stops, often at its first step in the second functional, once it is predicted to gain under 4 meV more in the first or 8 meV in the second, and that gain is counted. One that runs out of steps may have up to 50 meV left. The size correction (after Kumagai and Oba) uses a static permittivity of 13.3 to 17.0 by axis. Of two sites it is on the one that is lowest at a charge of −3, by 0.38 eV in PBEsol. Its other charges were started only there, and on another site its levels may differ.", "Aligned by the mean electrostatic potential, HSE06's valence-band top lies 0.44 eV below r²SCAN's, and its conduction-band bottom 0.25 eV above r²SCAN's, whose gap is 2.69 eV with the supercell's settings. These values leave out spin–orbit coupling, which narrows the ground state's gap by 0.02 eV. Unless it is said below, a deep level stays put while those edges move, so its depth changes by that edge's shift.", "The level (+1/−3) takes more than one electron at once (negative U), and there the charge 0 lies 0.21 eV higher, −1 lies 0.47 eV higher and −2 lies 0.22 eV higher with its hole self-trapped (and its self-interaction taken out).", "At a charge of −3, its 6 nearest N (at first 2.33 to 2.52 Å away) move by 0.1 to 0.4 Å outwards. At a charge of +1, one N atom nearby moves 1.4 Å, and then has 1 N at 1.25 Å, while one other N atom moves 0.7 Å towards the site.", "At a charge of −1 it or the atoms near it can rearrange, but the best such structure that was found misses being stable by 0.47 eV where it comes nearest: one N atom nearby moves 1.3 Å, and then has 1 N at 1.36 Å, while one other N atom moves 0.7 Å towards the site.", "At a charge of +1 the defect can capture an electron from the conduction-band bottom, which frees 1.86 eV. The atoms then move, by 2.4 amu^½ Å in mass-weighted distance, and give 0.51 eV to phonons, so the emission peaks at 1.35 eV. Of that relaxation, 0.16 eV is the correction for the cell's size, mostly for the ions' polarisation beyond it. The motion and its forces are only those within the cell. By the forces that set off that motion, the phonons' mean energy is 97 meV, and so the Huang–Rhys factor is 5.3. That makes the band 0.52 eV wide at half its height in the cold, and 0.54 eV at 300 K. The two states' parabolas cross 0.89 eV up, which is the classical barrier to capture without light. Any error in HSE06's gap passes into these energies. This capture is at the level (+1/0), 1.51 eV above the valence-band top and 1.86 eV below the conduction-band bottom. That isn't among the levels above, since the state at a charge of 0 misses being stable by 0.21 eV where it comes nearest. In that state, with one unpaired electron and 71% of the atoms' spin on two N, one N atom nearby moves 1.4 Å, and then has 1 N at 1.33 Å, while one other N atom moves 0.8 Å towards the site. Stiff modes rule the phonons' mean energy, and far softer ones the atoms' motion, so that Huang–Rhys factor can't be trusted. In our tests in GaN, this method's emission peaks were 0.15 to 0.9 eV too low.", "These further numbers aren't settled. States at a charge of +3 and +2 aren't counted, since this method can't put a further, loosely held hole on the same footing as the trapped first one. If they are counted, then by r²SCAN's own states, at +3, +2, +1, 0, −1, −2 and −3, without the trapped one, (+3/+2) lies 0.27 eV above the valence-band top, and (+2/+1) lies 0.48 eV above the valence-band top.", "With the Fermi level at the valence-band top, W on Y's site and a distant vacancy of W together cost 7.1 eV less, so there this vacancy may turn into such a pair.", "With the Fermi level at the valence-band top, the formation energy is 10.20 eV at a charge of −2. By these runs that charge is never stable.", "The size correction reaches 1.9 eV, so the energy at a charge of −3 is less sure. Only the nearest neighbours are listed, so longer bonds may be left out. HSE06 often makes so wide a gap too narrow, by a few tenths of an eV or, in the widest, by over 2 eV, so levels may lie further from one edge or both than is given, and one just inside the true gap may be missed. The edges' error also passes into the formation energies of charged states, and of those with a shallow or localised carrier.", "The remaining notes are on the crystal's structure and ground state.", "The crystal lies 14 meV per atom above another structure of this formula, one from our own calculations in space group Pnma."]}, "run_times": {"this_property": ["Our DFT code, r²SCAN single point (20 atoms, 36 k-points): 11 s on 4 vCPUs (Intel Xeon 6975P-C).", "Our DFT code, HSE06 single point with band energies (20 atoms, 36 k-points, bands at 7 k-points): 3.3 min on 16 vCPUs (AMD EPYC).", "Our DFT code, r²SCAN single point with band energies (20 atoms, 75 k-points, bands at 4 k-points): 19 s on 4 vCPUs (Intel Xeon Platinum 8488C).", "Our DFT code, r²SCAN DFPT Γ-point phonons, permittivity and Born charges with their ground state (20 atoms, 48 k-points, further k-points of its own for the field's response): 5 s on one H100 GPU.", "pydefect, finite-size charge corrections, 62 runs: 2 to 5 s each on 4 vCPUs, summing to 2.5 min.", "Its runs, timed or not, include those on the perfect crystal, and any on an element, but not those behind its hull of competing phases."]}}